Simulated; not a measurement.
{"formula": "Mg(NO3)2·6H2O", "space_group": "P2_1/c", "property": "electric field gradients and quadrupole couplings", "method": {"name": "r²SCAN+rVV10", "program": "dft", "known_error": "In our tests on 74 crystals, 83 quadrupole couplings of various elements lay typically 10% from the measured ones, and within 25% four times in five, though small ones can be far off."}, "notes": ["The gradients are for atoms at rest. Vzz is the tensor's principal value of largest size. A coupling is the size of eQVzz/h, for the isotope's tabulated quadrupole moment Q (Stone, IAEA, INDC(NDS)-0833, 2021). A site's number counts its element's sites in the structure's order.", "Our tests had no ²H, and no ¹⁴N in a molecule. Where water or a CH₃, NH₃ or NH₄ group turns, a measured coupling is an average, and can be far smaller.", "The remaining notes are on the crystal's structure and ground state.", "In a crystal of molecules, the gap in r²SCAN+rVV10 was typically 35 to 45% narrower than by G₀W₀ in our tests."], "caution": "Some of these results are doubtful; see the notes after them.", "structure": {"cell": {"a": 6.206, "b": 12.315, "c": 6.333, "beta": 95.05}, "sites": [["N", "4e", 0.469, 0.2035, 0.5456], ["H", "4e", 0.0695, 0.214, 0.0021], ["H", "4e", 0.1822, 0.6924, 0.5295], ["H", "4e", 0.192, 0.0592, 0.6539], ["H", "4e", 0.1996, 0.5673, 0.1424], ["H", "4e", 0.3742, 0.5121, 0.7657], ["H", "4e", 0.3997, 0.0853, 0.1079], ["Mg", "2a", 0, 0, 0], ["O", "4e", 0.0407, 0.6631, 0.556], ["O", "4e", 0.1425, 0.5073, 0.2186], ["O", "4e", 0.2778, 0.1922, 0.5896], ["O", "4e", 0.2994, 0.0315, 0.1548], ["O", "4e", 0.4111, 0.6229, 0.9654], ["O", "4e", 0.4593, 0.7031, 0.4871]], "relaxed_in": "r²SCAN+rVV10", "starting_structure": "a calculated one from the Materials Project"}, "values": {"sites": {"N": {"Vzz_1e21_V_per_m2": -0.39, "asymmetry": 0.26, "Vzz_axis": "at 81° to its shortest bond (to O)", "isotope": "14N", "quadrupole_coupling_size_MHz": 0.192, "highest_NQR_line_MHz": 0.157}, "H1": {"Vzz_1e21_V_per_m2": 3.61, "asymmetry": 0.13, "isotope": "2H", "quadrupole_coupling_size_MHz": 0.25, "highest_NQR_line_MHz": 0.196}, "H2": {"Vzz_1e21_V_per_m2": 3.51, "asymmetry": 0.13, "isotope": "2H", "quadrupole_coupling_size_MHz": 0.243, "highest_NQR_line_MHz": 0.19}, "H3": {"Vzz_1e21_V_per_m2": 3.53, "asymmetry": 0.15, "isotope": "2H", "quadrupole_coupling_size_MHz": 0.244, "highest_NQR_line_MHz": 0.192}, "H4": {"Vzz_1e21_V_per_m2": 4.08, "asymmetry": 0.13, "isotope": "2H", "quadrupole_coupling_size_MHz": 0.282, "highest_NQR_line_MHz": 0.22}, "H5": {"Vzz_1e21_V_per_m2": 3.89, "asymmetry": 0.13, "isotope": "2H", "quadrupole_coupling_size_MHz": 0.269, "highest_NQR_line_MHz": 0.21}, "H6": {"Vzz_1e21_V_per_m2": 3.69, "asymmetry": 0.14, "isotope": "2H", "quadrupole_coupling_size_MHz": 0.255, "highest_NQR_line_MHz": 0.2}, "Mg": {"Vzz_1e21_V_per_m2": -0.25, "asymmetry": 0.52, "isotope": "25Mg", "quadrupole_coupling_size_MHz": 1.21, "highest_NQR_line_MHz": 0.348}, "O1": {"Vzz_1e21_V_per_m2": -13.6, "asymmetry": 0.78, "isotope": "17O", "quadrupole_coupling_size_MHz": 8.45, "highest_NQR_line_MHz": 2.32}, "O2": {"Vzz_1e21_V_per_m2": -15.1, "asymmetry": 0.73, "isotope": "17O", "quadrupole_coupling_size_MHz": 9.35, "highest_NQR_line_MHz": 2.59}, "O3": {"Vzz_1e21_V_per_m2": 21.4, "asymmetry": 0.76, "isotope": "17O", "quadrupole_coupling_size_MHz": 13.3, "highest_NQR_line_MHz": 3.65}, "O4": {"Vzz_1e21_V_per_m2": -15.0, "asymmetry": 0.73, "isotope": "17O", "quadrupole_coupling_size_MHz": 9.3, "highest_NQR_line_MHz": 2.57}, "O5": {"Vzz_1e21_V_per_m2": 21.5, "asymmetry": 0.84, "isotope": "17O", "quadrupole_coupling_size_MHz": 13.3, "highest_NQR_line_MHz": 3.62}, "O6": {"Vzz_1e21_V_per_m2": 21.7, "asymmetry": 0.71, "isotope": "17O", "quadrupole_coupling_size_MHz": 13.4, "highest_NQR_line_MHz": 3.72}}}, "ground_state": {"method": "r²SCAN+rVV10", "program": "dft", "energy_above_hull_meV_per_atom": 0, "magnetic_order": "none"}, "notes_on_the_results": {"notes": ["By Löwdin's projections, N's p orbital along the axis of Vzz holds 1.15 electrons, and the two across it 0.98 each on average. These counts move charge from anions to cations, so they compare only between sites with like neighbours, and to about 0.03 electron. In our tests an imbalance of under 0.2 electron followed the gradient poorly.", "Where the asymmetry is near 1, Vzz's sign and axis say little."]}, "run_times": {"this_property": ["r²SCAN+rVV10 single point with electric field gradients (54 atoms, 84 k-points): 25 s on 16 vCPUs (Intel Xeon).", "r²SCAN+rVV10 single point (54 atoms, 84 k-points): 26 s on 16 vCPUs (AMD EPYC).", "Together these used 14 vCPU-minutes."]}}